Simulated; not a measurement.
{"formula": "SrPtF6", "space_group": "P-31c", "property": "electric field gradients and quadrupole couplings", "method": {"name": "r²SCAN", "program": "dft", "known_error": "In our tests on 74 crystals, 83 quadrupole couplings of various elements lay typically 10% from the measured ones, and within 25% four times in five, though small ones can be far off."}, "notes": ["The gradients are for atoms at rest. Vzz is the tensor's principal value of largest size. A coupling is the size of eQVzz/h, for the isotope's tabulated quadrupole moment Q (Stone, IAEA, INDC(NDS)-0833, 2021).", "Spin–orbit coupling is left out, which can move the gradients at and beside Pt. In our tests it moved some heavy elements' by next to nothing, and Bi's in Bi₂Se₃ by over half.", "The remaining notes are on the crystal's structure and ground state.", "In our tests on compounds of Rh, Ir, Pd, Pt or Au with oxygen or a halogen, the gap in r²SCAN was typically 30 to 50% narrower than HSE06's, which may itself be too wide.", "With spin–orbit coupling a gap in r²SCAN is usually too narrow, so it needn't be nearer the real one than the gap without."], "caution": "The crystal's structure or ground state is in some doubt; see the notes after the results.", "structure": {"cell": {"a": 5.304, "c": 10.307}, "sites": [["Sr", "2c", "1/3", "2/3", 0.25], ["Pt", "2b", 0, 0, 0], ["F", "12i", 0.0259, 0.3066, 0.6118]], "relaxed_in": "r²SCAN", "starting_structure": "a calculated one from the Alexandria database"}, "values": {"sites": {"Sr": {"Vzz_1e21_V_per_m2": -1.34, "asymmetry": 0.0, "Vzz_axis": "along c", "isotope": "87Sr", "quadrupole_coupling_size_MHz": 9.92, "highest_NQR_line_MHz": 1.65}, "Pt": {"Vzz_1e21_V_per_m2": null}, "F": {"Vzz_1e21_V_per_m2": 21.2, "asymmetry": 0.06}}}, "ground_state": {"method": "r²SCAN", "program": "dft", "energy_above_hull_meV_per_atom": 36, "magnetic_order": "none"}, "notes_on_the_results": {"notes": ["In 10²¹ V/m², Vzz comes out as +0.92 (asymmetry 0.00) at Pt. That isn't given as a value, since it's what is left of large parts that cancel, on which our codes have disagreed.", "The remaining notes are on the crystal's structure and ground state.", "The crystal lies 36 meV per atom above another structure of this formula, one from our own calculations in space group R-3."]}, "run_times": {"this_property": ["r²SCAN single point with electric field gradients (16 atoms, 196 k-points): 8 s on 4 vCPUs (AMD EPYC)."]}}